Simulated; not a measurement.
{"property": "binding energies and charge levels of a defect pair", "host": "bulk 2H-MoS₂", "formula": "MoS2", "space_group": "P6_3/mmc", "defect": "O on a site of S next to Se on a site of S", "symbol": "O_S–Se_S", "method": "The defects' values and the gaps are calculated by DFT, and not measured. The main ones are the hybrid HSE06's, with r²SCAN's beside them where those were obtained. The program is the DFT code, a plane-wave PAW code, at 420 eV, with one mean-value k-point in each supercell. In every functional the cell is held at the measured lattice, and the host's sites and the distances between them are r²SCAN's. At each charge r²SCAN relaxed many starts in the small cell (sites, bonds made or broken, spins and random moves), and the best of those in the main cell. HSE06 then relaxed the best few at the charges that might be stable, with further starts where a carrier might settle on one atom. Charged cells have Kumagai and Oba's correction (Phys. Rev. B 89, 195205), by our own code, with the static permittivity. Band edges are the perfect crystal's in the same functional, a hybrid's from a coarse mesh plus r²SCAN's change to a fine one, and they aren't shifted to the measured gap. As a check of the size, r²SCAN's lowest structures were relaxed again in the large cell. There is no spin–orbit coupling, dispersion term or vibrational energy. Each run's spin is collinear and fixed. Open shells with no net spin were tried only on dangling bonds in a covalent crystal, or where some moments had turned over by themselves. Holes on separate anions were mostly tried only with parallel spins, so their net spin is undecided.", "known_error": "Against 60 measured levels of pairs, most of them in Si and none a deep one in an oxide, this method's HSE06 missed by 0.09 eV on average and by at most 0.42, so close levels or spins may be in the wrong order, and 14 of the 60 came out metastable or at or beyond a band's edge. Against 18 measured binding energies HSE06 missed by 0.21 eV on average and by at most 0.74, nearly always binding too strongly. Other functionals' values weren't checked against measurements. Levels in wide-gap oxides and nitrides are probably less sure, since they move with the share of exact exchange. The large cell moved about 95% of r²SCAN's levels and bindings by 0.09 eV or less, though it tends to move a layered host's further. Searching 61 defects again, with three times the random moves, found a lower state in HSE06 for 5 of them, by 0.2 to 0.5 eV, and at 7 of 183 stable charges.", "definitions": "The two parts are nearest neighbours of their kinds of site, and an interstitial lies beside its partner or on an atom beside it. A binding energy is the separate parts' energy less the pair's, so it's positive where they attract. At a fixed charge the parts share it in the cheapest way that their counted states allow, which may leave a hole (h⁺) or an electron (e⁻) to the crystal. At a given Fermi level each has its own stable charge, and electrons come and go at that level. A neutral defect is the lowest of its neutral state and its charged ones with their carriers given to the crystal, at the band's edge or self-trapped. Each charge has the lowest sites, shape and spin that were found for it, so a level may join states on unlike sites. Levels are thermodynamic. Stable charges, structures and unlabelled values are HSE06's. A level at or just beyond an edge is of a localised state, and may lie inside the real gap, above all where HSE06's is too narrow. Another functional's values are for the same charges, from its own valence band, and may lie outside its own gap. They're left out where no such state was obtained in it, or its lowest isn't counted. A state isn't counted if a carrier has over 30% of its weight spread on the far half of the atoms, so shallow, hydrogen-like levels are missing, and such a donor or acceptor shows as charged across the gap. Nor is one in which the host breaks down at an extreme charge, by joining its anions with more holes than the parts bring or by further atoms leaving their sites, though most that have a milder charge's shape do count, as do most pairs with v_O at +2. Such states weren't searched in full. A state's energy is its cell's less the perfect cell's, with its electrons exchanged at the valence band's top and no reservoir for its atoms. Its nearest atoms are in Å from its middle. An atom's moment is the spin in its share of the cell, which can be a neighbour's dangling bond's. A small v is a vacancy.", "notes_with_values_in_HSE06_unless_they_name_another_method": [], "band_gap_eV": {"HSE06": 1.44, "r2SCAN": 1.0}, "binding_energies": {"at_fixed_charge": [{"reaction": "O_S(0) + Se_S(0) → O_S–Se_S(0)", "binding_eV": {"HSE06": 0.02, "r2SCAN": 0.02, "r2SCAN_in_the_large_cell": 0.02}}], "by_fermi_level_in_HSE06": [{"fermi_level": "the valence band's top", "reaction": "O_S(0) + Se_S(0) → O_S–Se_S(0)", "binding_eV": {"HSE06": 0.02}}, {"fermi_level": "mid-gap", "reaction": "O_S(0) + Se_S(0) → O_S–Se_S(0)", "binding_eV": {"HSE06": 0.02}}, {"fermi_level": "the conduction band's bottom", "reaction": "O_S(0) + Se_S(0) → O_S–Se_S(0)", "binding_eV": {"HSE06": 0.02}}], "between_neutral_defects_in_HSE06": {"binding_eV": {"HSE06": 0.02}, "with_their_carriers_in_the_crystal": []}, "further_apart_in_r2SCAN": {"charge": 0, "about": "Some pairings beyond nearest neighbours, on the nearest pair's kinds of site, each relaxed once at its spin, with no search. A negative energy means that it's bound more strongly.", "pairings": [{"sites_apart_Å": 4.44, "energy_above_the_nearest_pair_eV": {"r2SCAN": 0.02}}, {"sites_apart_Å": 4.77, "energy_above_the_nearest_pair_eV": {"r2SCAN": 0.02}}]}}, "stable_charges_in_HSE06": [0], "charge_transition_levels": [], "parts_alone": {"O_S": {"stable_charges_in_HSE06": [0], "charge_transition_levels": []}, "Se_S": {"stable_charges_in_HSE06": [0], "charge_transition_levels": []}}, "states": [{"method": "HSE06", "charge": 0, "stable_for_fermi_levels_eV": [0.0, 1.44], "net_spin_μB": 0, "structure": "One O lies 0.53 Å from a 3-fold site of S, with 3 Mo at 2.05 Å. One Se lies on a 3-fold site of S, with 3 Mo at 2.50 to 2.52 Å, 5 S at 3.12 to 3.21 Å and 1 O at 3.19 Å. Those two atoms are 3.19 Å apart.", "energy_eV": {"HSE06": -4230.786}, "of_which_Kumagai_Oba_correction_eV": 0, "nearest_atoms": ["O 1.56 0.00 0.33", "Se -1.56 0.00 -0.33", "Mo 3.07 0.87 1.40", "Mo 0.05 0.88 1.39", "Mo 1.55 -1.75 1.40", "Mo -1.61 -1.84 1.36", "Mo -3.21 0.93 1.34", "S 1.55 0.00 3.03", "S 0.00 2.70 -0.17", "S 4.66 0.00 -0.17", "S 0.00 -2.71 -0.17", "S 3.11 2.69 -0.17", "S 3.10 -2.70 -0.17", "S -1.61 0.01 2.86", "S -3.20 -2.75 -0.18", "S -3.21 2.75 -0.19", "S -4.80 0.00 -0.19"], "next_state_found": {"method": "HSE06", "higher_by_eV": {"HSE06": 0.06}, "net_spin_μB": 0, "structure": "One O lies 0.55 Å from a 3-fold site of S, with 3 Mo at 2.05 Å. One Se lies on a 3-fold site of S, with 3 Mo at 2.51 Å, 1 O at 2.82 Å and 6 S at 3.18 Å. Those two atoms are 2.82 Å apart."}}], "search": {"charges_tried": [-2, -1, 0, 1, 2], "r2SCAN_relaxations_in_the_small_cell": 178, "r2SCAN_relaxations_in_the_main_cell": 7, "HSE06_relaxations": 3}, "host_crystal": {"lattice": "measured (Physical Review B 65, 0921051, 2002), with the atoms relaxed in r²SCAN", "primitive_cell_Å": ["3.1690 0.0000 0.0000", "-1.5845 2.7444 0.0000", "0.0000 0.0000 12.3240"], "atoms_Å": ["Mo 0.0000 1.8296 3.0810", "Mo 1.5845 0.9148 9.2430", "S 0.0000 1.8296 7.6898", "S 1.5845 0.9148 4.6342", "S 1.5845 0.9148 1.5278", "S 0.0000 1.8296 10.7962"], "static_permittivity_in_r2SCAN_xx_yy_zz": [14.9, 14.9, 6.0], "supercells": {"small": {"atoms": 72, "nearest_image_Å": 11}, "main": {"atoms": 120, "nearest_image_Å": 12.7, "matrix": [[4, 0, 0], [0, -1, -1], [3, 5, 0]], "k_point": [0.23, 0.27, 0.25]}, "large": {"atoms": 240, "nearest_image_Å": 17.6}}}, "run_times": ["search of many r²SCAN relaxations, four at a time, in the small cell, 7 runs (72 atoms): 518 to 1,740 s each on 16 vCPUs (AMD EPYC).", "r²SCAN relaxation, in the main cell, 14 runs: 58 to 179 s each on 8 vCPUs (AMD EPYC).", "HSE06 band edges, in the primitive cell (6 atoms): 14 s on 32 vCPUs (AMD EPYC).", "r²SCAN band edges, in the primitive cell, 2 runs (6 atoms): 10 s each on 32 vCPUs (AMD EPYC).", "HSE06 relaxation, in the main cell, 4 runs: 6 to 7 s each on one H100.", "r²SCAN relaxation, in the large cell: 50 s on 32 vCPUs (AMD EPYC).", "r²SCAN relaxation, in the large cell: 5 s on one H100."]}